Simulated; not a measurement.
{"formula": "C", "space_group": "Fd-3m", "property": "relaxed structure and ground state", "method": {"name": "r²SCAN", "program": "dft", "in_general": "The crystal is relaxed with density functional theory in a plane-wave PAW code, using r²SCAN, a meta-GGA functional, with spin. DFT starts from a learned potential's guess (PET-MAD or PET-OMat) where that lies near the starting structure, and from the starting structure too where the guess goes far. A few collinear magnetic orders are tried wherever a moment survives, and the relaxation keeps the starting symmetry unless such an order lowers it. All this is at 0 K, for perfectly ordered crystals, without zero-point energy, spin–orbit coupling, a Hubbard U or long-range dispersion forces."}, "values": {"volume_Å3_per_atom": 5.64, "density_g_per_cm3": 3.54, "formation_energy_eV_per_atom": 0.113, "cohesive_energy_eV_per_atom": 7.5, "band_gap_eV": 4.36, "least_direct_gap_eV": 5.9, "magnetic_order": "none"}, "structure": {"origin_choice": 2, "cell": {"a": 3.56}, "sites": [["C", "8a", 0.125, 0.125, 0.125]], "relaxed_in": "r²SCAN", "starting_structure": "a measured one from the Crystallography Open Database", "before_relaxation": {"space_group": "Fd-3m", "origin_choice": 2, "cell": {"a": 3.567}, "sites": [["C", "8a", 0.125, 0.125, 0.125]]}}, "measured": ["Measured at 293 K: a = 3.567 Å (Houben et al., Journal of Applied Crystallography, 2023; COD 2300702). The relaxed volume is 0.6% smaller."], "notes_on_the_results": {"notes": ["Relaxed C: space group Fd-3m, 2 atoms in the primitive cell, 5.64 Å³ per atom, 3.54 g/cm³", "Neighbours: C has 4 C at 1.54 Å.", "Formation energy: 0.113 eV per atom, from graphite (space group P6_3/mmc).", "Magnetism: no moments survive from a start with parallel spins.", "Band gap (r²SCAN): 4.36 eV, indirect, from Γ to a point near k = (0.72, 0, 0). The least direct gap is 5.90 eV, at Γ. Here k is in the reciprocal axes of the conventional cell."]}, "run_times": {"this_calculation": ["r²SCAN single point, 2 runs (2 atoms): 1 s (9×9×9 k-mesh, spin-polarised) and 1 s (15×15×15 k-mesh) on 4 vCPUs (Intel Xeon).", "r²SCAN relaxation (2 atoms, 9×9×9 k-mesh, 4 steps): 1 s on 4 vCPUs (Intel Xeon).", "r²SCAN single point with band energies, 2 runs (2 atoms, 9×9×9 k-mesh): 1 s (bands at 146 k-points) and 3 s (bands at 8 k-points) on 4 vCPUs (Intel Xeon).", "Together these used 28 vCPU-seconds."]}}